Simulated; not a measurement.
{"formula": "La3AgIn12", "space_group": "P4/mmm", "property": "Bader charges", "method": {"name": "r²SCAN, with Bader's analysis of the density", "program": "our DFT code", "known_error": "In our tests on over 100 crystals, our DFT code's and VASP's mean charges of an element differed by 0.01 e in the median, and by about 0.3 e at most, in perchlorates, where our DFT code's match a calculation with all the electrons."}, "notes": ["Sites are numbered by element in the order of the structure's list, and are given only where an element's atoms differ by 0.05 e or more.", "A Bader charge is not an oxidation state: in a salt it's usually smaller, and in an alloy it also counts how the atoms share the space.", "Our own script averages the atoms' charges, and gives any maximum of the density on a bond between two like atoms of a non-metal or metalloid to those atoms.", "Electrons between the atoms, as in an electride, count as an atom's unless the density has a maximum there."], "values": {"mean_charges_e": {"La": 1.24, "Ag": -0.27, "In": -0.29}, "charges_of_unlike_sites_e": {"In1": -0.37, "In2": -0.11, "In3": -0.42, "In4": -0.42, "In5": -0.12}, "mean_basin_volumes_Å3": {"La": 24.0, "Ag": 21.9, "In": 27.0}}, "structure": {"cell": {"a": 4.715, "c": 18.797}, "sites": [["La", "1a", 0, 0, 0], ["La", "2g", 0, 0, 0.2595], ["Ag", "1b", 0, 0, 0.5], ["In", "1c", 0.5, 0.5, 0], ["In", "1d", 0.5, 0.5, 0.5], ["In", "2h", 0.5, 0.5, 0.2463], ["In", "4i", 0, 0.5, 0.1287], ["In", "4i", 0, 0.5, 0.3911]], "relaxed_in": "r²SCAN", "starting_structure": "a calculated one from the Alexandria database"}, "ground_state": {"method": "r²SCAN", "program": "our DFT code", "energy_above_hull_meV_per_atom": 36, "magnetic_order": "none"}, "run_times": {"this_property": ["Our DFT code, r²SCAN single point with Bader charges (16 atoms, 256 k-points): 17 s on 16 vCPUs (AMD EPYC)."]}}